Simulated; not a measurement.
{"series": "XPS lines: 2 H at the O vacancy of amorphous In₃GaZn₂O₈ in a stack of amorphous HfO₂ on amorphous In₃GaZn₂O₈, by its depth at interface 1, amorphous In₃GaZn₂O₈ under amorphous HfO₂", "what_changes": "its depth, and with it the local bonds and strain, which differ from site to site. The atom with the hole differs too, as each member says", "about": "These values are gathered from the members' own records, and the series may have further members that aren't given here. A pair of members is compared in the methods that have both. The methods disagree on it if two put it in opposite orders, each by more than any stated margin, and it's otherwise too close to tell if one is within that margin. Signs are counted likewise. A percentage is null where the mean size is within the margin. Agreement between methods doesn't show that they're right.", "quantities": [{"quantity": "the change that the defect makes in an atom's Ga 2p binding energy, in eV, with the defect in charge +4", "methods_and_checks": ["XPS binding energies by ΔSCF in VASP 6.6.1, with plane waves to 420 eV and PAW potentials, in the screened hybrid HSE06, the meta-GGA r²SCAN and the GGA PBEsol, each self-consistent. A binding energy is the total energy with one core electron taken from one atom, less the ground state's, with the atoms held. The valence electrons relax about the hole. The hole is spherical and has no spin, and the other core electrons are frozen, so there are no multiplets, spin–orbit splittings, satellites or widths. The structures were relaxed beforehand in our DFT code's HSE06. The runs have the one k-point (¼, ¼, ¼). The electron leaves the cell, and the hole's periodic images are removed by this study's own solution of Komsa and Pasquarello's model, with the layers' calculated optical permittivities. That leaves a lone hole at its nearest interface, with the thick layer on each side going on for ever, and with any layer of under 8.5 Å between them as it is. No layer has free carriers. The defect has the lowest form that a search found near its site, from starts that were built by rule or proposed by learned potentials. It's named as it was built, and its bonds show what it became. Only a few of the added and near atoms have a hole. Most near ones were picked for a bond to an added atom or for the largest change of their potential in our DFT code, so they aren't typical. Each charge has the spin that a search for lower electronic states found in our DFT code, and keeps it with the hole. Of the charges that stayed at the defect, those given are up to three that HSE06 has lowest as the Fermi level crosses the upper half of the gap of amorphous In₃GaZn₂O₈, with the one at its top, and the neutral one of a bare O vacancy. None under −4 was tried, and those over +4 only for some impurities and added protons. The defect's own images are removed by that model too, with static permittivities, and its cell is lined up with the clean stack at the far atoms. Each binding energy is calculated as a difference from the same line in a gas. A shift uses no measured value. The valence edge of amorphous In₃GaZn₂O₈ is its bulk's, at the layer's middle in the clean stack, in each functional's own bands, and a crystal's includes spin–orbit coupling. Its distance from this cell's last filled level is our DFT code's, with r²SCAN's for PBEsol. A measurement from the Fermi level is higher by that level's height over the edge. Against measurements, this study's HSE06 values (r²SCAN's at metals) were off on average by 0.32 eV (28.4%) in 55 shifts of atoms at interfaces or defects (with the right sign in 50 of the 51 of 0.3 eV or more), 0.33 eV (12.1%) in 16 shifts between layers (with the right sign in 16 of the 16 of 0.3 eV or more) and 0.42 eV (42% of a typical shift of 1 eV) in 38 lines counted from another element's or from a metal's Fermi level. Our marks are 25% with nine right signs in ten for each of the first two groups, and 0.5 eV for the third. By those, the first misses. Without GeO₂'s values, whose miss led us to change Ge's PAW file, the first group was 0.29 eV (26.6%) off, and the first misses. 49 more measured values have no calculated one. A measured peak's assignment to a bonding is itself often inferred, and some were measured on another shell, as Ga's and Ge's 3d. Of the shifts in the first two groups, Ga's 6 were 0.39 eV (55%) off, too small. As a test of the frozen core, HSE06's shifts between gas molecules were set against all-electron ΔSCF in PySCF: Ga 2p was, on average over 2 shifts, 0.08 eV (5%) too large. Each value is one atom's, in one small model, and atoms of one bonding differ by a few tenths of an eV in a glass. The core is frozen but for the hole."], "members": [{"member": "a vacancy of O, with 2 H (built at O257), 0.3 Å into the amorphous In₃GaZn₂O₈ from interface 1: Ga11, 3.7 Å from the defect's centre, with bonds to four O", "note": "With the defect in charge +4, the passivant has left the vacancy's neighbours, and bonds only to O242 and O85; 10 bonds beyond the defect's own atoms have formed or broken, so the changes include a rearrangement of the stack."}, {"member": "a vacancy of O, with 2 H (built at O227), 2.1 Å into the amorphous In₃GaZn₂O₈ from interface 1: Ga12, 3.1 Å from the defect's centre, with bonds to five O", "note": "With the defect in charge +4, the passivant has left the vacancy's neighbours, and bonds only to O251 and O85; 8 bonds beyond the defect's own atoms have formed or broken, so the changes include a rearrangement of the stack.", "r²SCAN": 0.7}]}, {"quantity": "the change that the defect makes in an atom's O 1s binding energy, in eV, with the defect in charge +4", "methods_and_checks": ["XPS binding energies by ΔSCF in VASP 6.6.1, with plane waves to 420 eV and PAW potentials, in the screened hybrid HSE06, the meta-GGA r²SCAN and the GGA PBEsol, each self-consistent. A binding energy is the total energy with one core electron taken from one atom, less the ground state's, with the atoms held. The valence electrons relax about the hole. The hole is spherical and has no spin, and the other core electrons are frozen, so there are no multiplets, spin–orbit splittings, satellites or widths. The structures were relaxed beforehand in our DFT code's HSE06. The runs have the one k-point (¼, ¼, ¼). The electron leaves the cell, and the hole's periodic images are removed by this study's own solution of Komsa and Pasquarello's model, with the layers' calculated optical permittivities. That leaves a lone hole at its nearest interface, with the thick layer on each side going on for ever, and with any layer of under 8.5 Å between them as it is. No layer has free carriers. The defect has the lowest form that a search found near its site, from starts that were built by rule or proposed by learned potentials. It's named as it was built, and its bonds show what it became. Only a few of the added and near atoms have a hole. Most near ones were picked for a bond to an added atom or for the largest change of their potential in our DFT code, so they aren't typical. Each charge has the spin that a search for lower electronic states found in our DFT code, and keeps it with the hole. Of the charges that stayed at the defect, those given are up to three that HSE06 has lowest as the Fermi level crosses the upper half of the gap of amorphous In₃GaZn₂O₈, with the one at its top, and the neutral one of a bare O vacancy. None under −4 was tried, and those over +4 only for some impurities and added protons. The defect's own images are removed by that model too, with static permittivities, and its cell is lined up with the clean stack at the far atoms. Each binding energy is calculated as a difference from the same line in a gas, and put on an absolute scale by the measured O 1s at 539.9 eV in H₂O (as given in Huang, J. Chem. Theory Comput., 20, 7990, 2024). A shift uses no measured value. The valence edge of amorphous In₃GaZn₂O₈ is its bulk's, at the layer's middle in the clean stack, in each functional's own bands, and a crystal's includes spin–orbit coupling. Its distance from this cell's last filled level is our DFT code's, with r²SCAN's for PBEsol. A measurement from the Fermi level is higher by that level's height over the edge. Against measurements, this study's HSE06 values (r²SCAN's at metals) were off on average by 0.32 eV (28.4%) in 55 shifts of atoms at interfaces or defects (with the right sign in 50 of the 51 of 0.3 eV or more), 0.33 eV (12.1%) in 16 shifts between layers (with the right sign in 16 of the 16 of 0.3 eV or more) and 0.42 eV (42% of a typical shift of 1 eV) in 38 lines counted from another element's or from a metal's Fermi level. Our marks are 25% with nine right signs in ten for each of the first two groups, and 0.5 eV for the third. By those, the first misses. Without GeO₂'s values, whose miss led us to change Ge's PAW file, the first group was 0.29 eV (26.6%) off, and the first misses. 49 more measured values have no calculated one. A measured peak's assignment to a bonding is itself often inferred, and some were measured on another shell, as Ga's and Ge's 3d. Of the shifts in the first two groups, O's 12 were 0.50 eV (32.1%) off. As a test of the frozen core, HSE06's shifts between gas molecules were set against all-electron ΔSCF in PySCF: O 1s was, on average over 15 shifts, 0.02 eV (1%) off. Each value is one atom's, in one small model, and atoms of one bonding differ by a few tenths of an eV in a glass. The core is frozen but for the hole."], "members": [{"member": "a vacancy of O, with 2 H (built at O257), 0.3 Å into the amorphous In₃GaZn₂O₈ from interface 1: O242, bonded to the added H, with bonds to two Hf and one H", "note": "With the defect in charge +4, the passivant has left the vacancy's neighbours, and bonds only to O242 and O85; 10 bonds beyond the defect's own atoms have formed or broken, so the changes include a rearrangement of the stack."}, {"member": "a vacancy of O, with 2 H (built at O257), 0.3 Å into the amorphous In₃GaZn₂O₈ from interface 1: O63, 6.5 Å from the defect's centre, with bonds to one Hf, one In and one Zn", "note": "With the defect in charge +4, the passivant has left the vacancy's neighbours, and bonds only to O242 and O85; 10 bonds beyond the defect's own atoms have formed or broken, so the changes include a rearrangement of the stack."}, {"member": "a vacancy of O, with 2 H (built at O227), 2.1 Å into the amorphous In₃GaZn₂O₈ from interface 1: O251, bonded to the added H, with bonds to two In, one Ga and one H", "note": "With the defect in charge +4, the passivant has left the vacancy's neighbours, and bonds only to O251 and O85; 8 bonds beyond the defect's own atoms have formed or broken, so the changes include a rearrangement of the stack."}]}, {"quantity": "the change that the defect makes in an atom's Ga 2p binding energy, in eV, with the defect in charge +2", "methods_and_checks": ["XPS binding energies by ΔSCF in VASP 6.6.1, with plane waves to 420 eV and PAW potentials, in the screened hybrid HSE06, the meta-GGA r²SCAN and the GGA PBEsol, each self-consistent. A binding energy is the total energy with one core electron taken from one atom, less the ground state's, with the atoms held. The valence electrons relax about the hole. The hole is spherical and has no spin, and the other core electrons are frozen, so there are no multiplets, spin–orbit splittings, satellites or widths. The structures were relaxed beforehand in our DFT code's HSE06. The runs have the one k-point (¼, ¼, ¼). The electron leaves the cell, and the hole's periodic images are removed by this study's own solution of Komsa and Pasquarello's model, with the layers' calculated optical permittivities. That leaves a lone hole at its nearest interface, with the thick layer on each side going on for ever, and with any layer of under 8.5 Å between them as it is. No layer has free carriers. The defect has the lowest form that a search found near its site, from starts that were built by rule or proposed by learned potentials. It's named as it was built, and its bonds show what it became. Only a few of the added and near atoms have a hole. Most near ones were picked for a bond to an added atom or for the largest change of their potential in our DFT code, so they aren't typical. Each charge has the spin that a search for lower electronic states found in our DFT code, and keeps it with the hole. Of the charges that stayed at the defect, those given are up to three that HSE06 has lowest as the Fermi level crosses the upper half of the gap of amorphous In₃GaZn₂O₈, with the one at its top, and the neutral one of a bare O vacancy. None under −4 was tried, and those over +4 only for some impurities and added protons. The defect's own images are removed by that model too, with static permittivities, and its cell is lined up with the clean stack at the far atoms. Each binding energy is calculated as a difference from the same line in a gas. A shift uses no measured value. The valence edge of amorphous In₃GaZn₂O₈ is its bulk's, at the layer's middle in the clean stack, in each functional's own bands, and a crystal's includes spin–orbit coupling. Its distance from this cell's last filled level is our DFT code's, with r²SCAN's for PBEsol. A measurement from the Fermi level is higher by that level's height over the edge. Against measurements, this study's HSE06 values (r²SCAN's at metals) were off on average by 0.32 eV (28.4%) in 55 shifts of atoms at interfaces or defects (with the right sign in 50 of the 51 of 0.3 eV or more), 0.33 eV (12.1%) in 16 shifts between layers (with the right sign in 16 of the 16 of 0.3 eV or more) and 0.42 eV (42% of a typical shift of 1 eV) in 38 lines counted from another element's or from a metal's Fermi level. Our marks are 25% with nine right signs in ten for each of the first two groups, and 0.5 eV for the third. By those, the first misses. Without GeO₂'s values, whose miss led us to change Ge's PAW file, the first group was 0.29 eV (26.6%) off, and the first misses. 49 more measured values have no calculated one. A measured peak's assignment to a bonding is itself often inferred, and some were measured on another shell, as Ga's and Ge's 3d. Of the shifts in the first two groups, Ga's 6 were 0.39 eV (55%) off, too small. As a test of the frozen core, HSE06's shifts between gas molecules were set against all-electron ΔSCF in PySCF: Ga 2p was, on average over 2 shifts, 0.08 eV (5%) too large. Each value is one atom's, in one small model, and atoms of one bonding differ by a few tenths of an eV in a glass. The core is frozen but for the hole."], "members": [{"member": "a vacancy of O, with 2 H (built at O257), 0.4 Å into the amorphous In₃GaZn₂O₈ from interface 1: Ga11, bonded to the added H, with bonds to three O and one H", "HSE06": 0.94, "r²SCAN": 0.89, "PBEsol": 0.82}, {"member": "a vacancy of O, with 2 H (built at O227), 1.3 Å into the amorphous In₃GaZn₂O₈ from interface 1: Ga12, 3.8 Å from the defect's centre, with bonds to four O", "HSE06": 0.67, "r²SCAN": 0.65}]}, {"quantity": "the change that the defect makes in an atom's O 1s binding energy, in eV, with the defect in charge +2", "methods_and_checks": ["XPS binding energies by ΔSCF in VASP 6.6.1, with plane waves to 420 eV and PAW potentials, in the screened hybrid HSE06, the meta-GGA r²SCAN and the GGA PBEsol, each self-consistent. A binding energy is the total energy with one core electron taken from one atom, less the ground state's, with the atoms held. The valence electrons relax about the hole. The hole is spherical and has no spin, and the other core electrons are frozen, so there are no multiplets, spin–orbit splittings, satellites or widths. The structures were relaxed beforehand in our DFT code's HSE06. The runs have the one k-point (¼, ¼, ¼). The electron leaves the cell, and the hole's periodic images are removed by this study's own solution of Komsa and Pasquarello's model, with the layers' calculated optical permittivities. That leaves a lone hole at its nearest interface, with the thick layer on each side going on for ever, and with any layer of under 8.5 Å between them as it is. No layer has free carriers. The defect has the lowest form that a search found near its site, from starts that were built by rule or proposed by learned potentials. It's named as it was built, and its bonds show what it became. Only a few of the added and near atoms have a hole. Most near ones were picked for a bond to an added atom or for the largest change of their potential in our DFT code, so they aren't typical. Each charge has the spin that a search for lower electronic states found in our DFT code, and keeps it with the hole. Of the charges that stayed at the defect, those given are up to three that HSE06 has lowest as the Fermi level crosses the upper half of the gap of amorphous In₃GaZn₂O₈, with the one at its top, and the neutral one of a bare O vacancy. None under −4 was tried, and those over +4 only for some impurities and added protons. The defect's own images are removed by that model too, with static permittivities, and its cell is lined up with the clean stack at the far atoms. Each binding energy is calculated as a difference from the same line in a gas, and put on an absolute scale by the measured O 1s at 539.9 eV in H₂O (as given in Huang, J. Chem. Theory Comput., 20, 7990, 2024). A shift uses no measured value. The valence edge of amorphous In₃GaZn₂O₈ is its bulk's, at the layer's middle in the clean stack, in each functional's own bands, and a crystal's includes spin–orbit coupling. Its distance from this cell's last filled level is our DFT code's, with r²SCAN's for PBEsol. A measurement from the Fermi level is higher by that level's height over the edge. Against measurements, this study's HSE06 values (r²SCAN's at metals) were off on average by 0.32 eV (28.4%) in 55 shifts of atoms at interfaces or defects (with the right sign in 50 of the 51 of 0.3 eV or more), 0.33 eV (12.1%) in 16 shifts between layers (with the right sign in 16 of the 16 of 0.3 eV or more) and 0.42 eV (42% of a typical shift of 1 eV) in 38 lines counted from another element's or from a metal's Fermi level. Our marks are 25% with nine right signs in ten for each of the first two groups, and 0.5 eV for the third. By those, the first misses. Without GeO₂'s values, whose miss led us to change Ge's PAW file, the first group was 0.29 eV (26.6%) off, and the first misses. 49 more measured values have no calculated one. A measured peak's assignment to a bonding is itself often inferred, and some were measured on another shell, as Ga's and Ge's 3d. Of the shifts in the first two groups, O's 12 were 0.50 eV (32.1%) off. As a test of the frozen core, HSE06's shifts between gas molecules were set against all-electron ΔSCF in PySCF: O 1s was, on average over 15 shifts, 0.02 eV (1%) off. Each value is one atom's, in one small model, and atoms of one bonding differ by a few tenths of an eV in a glass. The core is frozen but for the hole."], "members": [{"member": "a vacancy of O, with 2 H (built at O257), 0.4 Å into the amorphous In₃GaZn₂O₈ from interface 1: O242, 5.2 Å from the defect's centre, with bonds to two Hf and one Zn", "HSE06": 0.46, "r²SCAN": 0.44, "PBEsol": 0.41}, {"member": "a vacancy of O, with 2 H (built at O257), 0.4 Å into the amorphous In₃GaZn₂O₈ from interface 1: O63, bonded to the added H, with bonds to one H, one Hf, one In and one Zn", "HSE06": 2.33, "r²SCAN": 2.27, "PBEsol": 2.06}, {"member": "a vacancy of O, with 2 H (built at O227), 1.3 Å into the amorphous In₃GaZn₂O₈ from interface 1: O251, 3.4 Å from the defect's centre, with bonds to two In and one Ga", "HSE06": 0.41, "r²SCAN": 0.38, "PBEsol": 0.35}], "agreement": {"margin": 0.1, "all methods": {"on_each_member's_sign": {"agree": 3, "disagree": 0}, "on_each_pair's_order": {"agree": 2, "disagree": 0, "too_close_to_tell": 1}}, "r²SCAN against HSE06": {"on_each_member's_sign": {"agree": 3, "disagree": 0}, "on_each_pair's_order": {"agree": 2, "disagree": 0, "too_close_to_tell": 1}, "mean_difference": -0.0367, "mean_absolute_difference_as_percent_of_the_mean_size": 3.4, "mean_absolute_difference_in_changes_between_members_as_percent_of_their_mean_size": 2.1}, "PBEsol against HSE06": {"on_each_member's_sign": {"agree": 3, "disagree": 0}, "on_each_pair's_order": {"agree": 2, "disagree": 0, "too_close_to_tell": 1}, "mean_difference": -0.127, "mean_absolute_difference_as_percent_of_the_mean_size": 11.9, "mean_absolute_difference_in_changes_between_members_as_percent_of_their_mean_size": 11.5}}}]}